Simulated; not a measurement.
{"material": "amorphous Ga₀.₆P₀.₄O₁.₉ on GaN", "family": "amorphous insulators on GaN and silicon carbide", "design": {"channel": "GaN", "host": "Ga", "guest": "P", "share": 0.4, "nitrogen": 0}, "what": "one cell of amorphous Ga₀.₆P₀.₄O₁.₉", "formula": "Ga24O76P16", "method": "Quenched from the melt with the learned potential PET-MAD, which also gave the vibrations, and relaxed with its cell in r²SCAN (our DFT code). The gap with vibrations is from one snapshot, so its difference from the gap at rest is noisy. A gap is at Γ. It passes over one filled level for every 20 anions, and up to as many empty ones that are spread over fewer than ten atoms. The optical permittivity is from r²SCAN in VASP.", "check_against_measurements": {"summary": "Barriers for holes were compared with 18 photoemission values from three groups, mostly of simple oxides on GaN. A change of insulator within one group's values was 0.63 eV off, against 1.03 eV for predicting no change, but among the metal oxides alone it was hardly better than predicting no change. Barriers for electrons failed the same check (1.6 eV off, no better than no change), and oxynitrides, the interface's own dipole and the other properties are unchecked.", "properties": {"barrier for holes": {"bar": "missed, with an error in a change of 0.63 eV, where 0.5 was allowed and predicting no change gives 1.03", "least_change_taken_as_resolved": "0.65 eV"}}, "failed": {"barrier for electrons": "an error in a change of 1.63 eV, against a bar of 0.50 and 1.60 for predicting no change"}}, "known_limit": "Against 12 measured cases on GaN and SiC, ten of this method's conduction edges were within about 0.8 eV, as often high as low. MgO's was about 3 eV too low, and that of an oxide of Al and Ti 1.5 eV too high. So a change in the barrier for electrons between insulators was no better than predicting none.", "caveats": ["By our own rule, a cell is partly crystallised if its cations' strongest Bragg peak is over half a perfect crystal's. Glassy ones have 0.15 to 0.4 of it, and some lie between.", "The hybrid's gaps of these glasses can miss those of real films by about 2 eV either way. Silica's is 9.9 eV against a measured 8.9 (Afanas'ev and Stesmans, 2000), and MgO's barriers on GaN are 2.3 eV for holes and 0.1 for electrons, against a measured 1.2 and 2.8 (Supardan and colleagues, 2019)."], "quench_ps": 14.1, "partly_crystallised": false, "density_g_cm3": 3.225, "optical_permittivity_zz": 2.416, "gap_ev": {"r2scan": 3.986, "hse06": 5.196, "dielectric_dependent_pbe0": 7.687, "dielectric_dependent_pbe0_with_vibrations": 7.451}, "cations": {"Ga": {"anions_around": 4.333, "median_bond_angstrom": 1.863}, "P": {"anions_around": 4.0, "median_bond_angstrom": 1.525}}, "largest_force_left_ev_angstrom": 0.195, "structure_from_learned_potential": {"lattice_angstrom": [[12.007, 0.0, 0.0], [0.0, 12.007, 0.0], [0.0, 0.0, 12.007]], "sites_fractional": [["O", 0.1048, 0.7102, 0.4972], ["Ga", 0.2321, 0.7256, 0.6046], ["O", 0.8481, 0.0656, 0.8393], ["O", 0.8833, 0.447, 0.7505], ["Ga", 0.954, 0.7266, 0.4964], ["O", 0.8507, 0.1867, 0.0101], ["P", 0.0031, 0.9445, 0.3691], ["O", 0.159, 0.7823, 0.7202], ["P", 0.569, 0.2595, 0.8112], ["O", 0.4333, 0.5175, 0.2414], ["O", 0.0895, 0.2104, 0.557], ["Ga", 0.8384, 0.5778, 0.8293], ["O", 0.136, 0.7728, 0.9733], ["P", 0.5761, 0.1295, 0.0169], ["O", 0.419, 0.8062, 0.3178], ["O", 0.2709, 0.6465, 0.0695], ["Ga", 0.9404, 0.9668, 0.7635], ["P", 0.4718, 0.4031, 0.2817], ["O", 0.8187, 0.8847, 0.685], ["P", 0.7767, 0.7645, 0.6794], ["O", 0.6909, 0.9687, 0.2239], ["O", 0.8888, 0.1728, 0.505], ["O", 0.3383, 0.7647, 0.9142], ["O", 0.9999, 0.6032, 0.8294], ["O", 0.3864, 0.3184, 0.2368], ["P", 0.4013, 0.8507, 0.4343], ["O", 0.2313, 0.5662, 0.6013], ["O", 0.1631, 0.4446, 0.1478], ["P", 0.9991, 0.1218, 0.5398], ["O", 0.7328, 0.2125, 0.3233], ["O", 0.3469, 0.4099, 0.6549], ["P", 0.6608, 0.6991, 0.2083], ["O", 0.5864, 0.3782, 0.2382], ["O", 0.6597, 0.7478, 0.6304], ["O", 0.912, 0.6346, 0.3787], ["O", 0.0515, 0.4382, 0.3174], ["O", 0.9291, 0.9842, 0.2748], ["Ga", 0.7619, 0.3691, 0.7077], ["P", 0.2598, 0.7603, 0.0144], ["O", 0.9654, 0.8461, 0.8621], ["O", 0.4687, 0.3909, 0.4109], ["Ga", 0.7862, 0.2761, 0.4587], ["Ga", 0.0278, 0.4506, 0.8067], ["O", 0.5417, 0.2308, 0.9417], ["Ga", 0.8188, 0.9055, 0.188], ["Ga", 0.3451, 0.9986, 0.0741], ["P", 0.7967, 0.5224, 0.0922], ["O", 0.696, 0.2738, 0.8109], ["O", 0.6051, 0.7607, 0.1189], ["O", 0.4369, 0.6083, 0.4765], ["O", 0.2446, 0.3853, 0.4588], ["Ga", 0.9825, 0.2704, 0.0109], ["O", 0.9825, 0.435, 0.5337], ["O", 0.7784, 0.3962, 0.1062], ["P", 0.8127, 0.0771, 0.9593], ["Ga", 0.3797, 0.4681, 0.511], ["O", 0.4951, 0.8308, 0.5145], ["O", 0.8474, 0.9765, 0.0299], ["O", 0.9339, 0.8714, 0.4478], ["O", 0.2872, 0.807, 0.4787], ["Ga", 0.5152, 0.6923, 0.5908], ["Ga", 0.6475, 0.1017, 0.2614], ["O", 0.0859, 0.0321, 0.8393], ["Ga", 0.4379, 0.6484, 0.3238], ["Ga", 0.111, 0.3625, 0.5359], ["O", 0.6876, 0.4984, 0.776], ["O", 0.2713, 0.5415, 0.8091], ["O", 0.5095, 0.5871, 0.854], ["O", 0.7002, 0.5755, 0.1621], ["O", 0.2921, 0.8553, 0.0928], ["O", 0.5283, 0.5362, 0.6528], ["O", 0.9868, 0.3187, 0.1568], ["O", 0.6791, 0.0742, 0.9566], ["Ga", 0.2778, 0.2908, 0.3411], ["Ga", 0.0707, 0.7375, 0.8271], ["O", 0.3188, 0.1572, 0.3944], ["O", 0.7786, 0.7119, 0.7968], ["O", 0.1114, 0.89, 0.3316], ["O", 0.106, 0.1884, 0.9795], ["O", 0.9262, 0.8076, 0.1253], ["Ga", 0.3785, 0.6599, 0.8156], ["O", 0.2745, 0.6408, 0.3137], ["Ga", 0.994, 0.877, 0.0109], ["Ga", 0.933, 0.4859, 0.4015], ["O", 0.5178, 0.3851, 0.8063], ["Ga", 0.1981, 0.5869, 0.1907], ["O", 0.5959, 0.6661, 0.3124], ["Ga", 0.7331, 0.3462, 0.2427], ["O", 0.8625, 0.6932, 0.6106], ["O", 0.3509, 0.0416, 0.2216], ["O", 0.5137, 0.1836, 0.7355], ["O", 0.7757, 0.7516, 0.2468], ["P", 0.0864, 0.3674, 0.2175], ["O", 0.3849, 0.7181, 0.6771], ["O", 0.0853, 0.6827, 0.2367], ["P", 0.3939, 0.0746, 0.3359], ["O", 0.9063, 0.5566, 0.1469], ["O", 0.7887, 0.5561, 0.9723], ["O", 0.8136, 0.3993, 0.3638], ["O", 0.0438, 0.0518, 0.436], ["P", 0.2527, 0.4839, 0.6973], ["O", 0.2604, 0.0558, 0.9622], ["O", 0.0081, 0.3953, 0.9391], ["Ga", 0.9308, 0.686, 0.2262], ["O", 0.5149, 0.1091, 0.3371], ["O", 0.7141, 0.3284, 0.5757], ["Ga", 0.1673, 0.7447, 0.36], ["O", 0.1437, 0.41, 0.706], ["O", 0.3816, 0.9783, 0.4244], ["O", 0.0817, 0.9939, 0.0471], ["P", 0.5608, 0.5053, 0.7712], ["O", 0.9876, 0.0425, 0.6361], ["O", 0.153, 0.2667, 0.2604], ["P", 0.1317, 0.0665, 0.9516], ["O", 0.4859, 0.0426, 0.0231], ["O", 0.612, 0.1779, 0.1268]]}, "structure_after_r2scan": {"lattice_angstrom": [[11.705, -0.279, -0.07], [-0.279, 12.302, -0.02], [-0.07, -0.02, 12.112]], "sites_fractional": [["O", 0.1136, 0.7616, 0.5036], ["Ga", 0.239, 0.7429, 0.6031], ["O", 0.849, 0.0603, 0.8422], ["O", 0.8817, 0.4442, 0.7385], ["Ga", 0.9599, 0.736, 0.4963], ["O", 0.8655, 0.1919, 0.0011], ["P", 0.9982, 0.9515, 0.3575], ["O", 0.186, 0.7668, 0.7389], ["P", 0.5564, 0.2417, 0.8159], ["O", 0.3989, 0.5262, 0.2827], ["O", 0.0619, 0.1877, 0.5876], ["Ga", 0.8413, 0.5599, 0.83], ["O", 0.1421, 0.7539, 0.9808], ["P", 0.5825, 0.1334, 0.0246], ["O", 0.4682, 0.8264, 0.347], ["O", 0.2728, 0.6376, 0.0873], ["Ga", 0.9429, 0.9579, 0.7838], ["P", 0.4475, 0.4136, 0.2932], ["O", 0.8113, 0.8746, 0.7191], ["P", 0.7889, 0.7558, 0.6939], ["O", 0.696, 0.9907, 0.2472], ["O", 0.8588, 0.1462, 0.5218], ["O", 0.3463, 0.7308, 0.9195], ["O", 0.0086, 0.589, 0.8307], ["O", 0.3591, 0.3293, 0.2493], ["P", 0.4296, 0.8804, 0.451], ["O", 0.2181, 0.5916, 0.5694], ["O", 0.1616, 0.4654, 0.2089], ["P", 0.9714, 0.099, 0.5547], ["O", 0.7306, 0.2392, 0.3333], ["O", 0.3364, 0.4344, 0.6124], ["P", 0.6805, 0.7057, 0.1823], ["O", 0.5572, 0.404, 0.2281], ["O", 0.6787, 0.7314, 0.627], ["O", 0.9378, 0.6245, 0.396], ["O", 0.9688, 0.4081, 0.2831], ["O", 0.9315, 0.9974, 0.2635], ["Ga", 0.7553, 0.3554, 0.7157], ["P", 0.27, 0.7411, 0.0198], ["O", 0.9737, 0.831, 0.8742], ["O", 0.4747, 0.3912, 0.4174], ["Ga", 0.7927, 0.2843, 0.4753], ["Ga", 0.0342, 0.4451, 0.7875], ["O", 0.5317, 0.2219, 0.9473], ["Ga", 0.8067, 0.9237, 0.174], ["Ga", 0.3516, 0.9864, 0.0779], ["P", 0.8081, 0.5271, 0.0886], ["O", 0.6866, 0.2604, 0.8162], ["O", 0.6905, 0.8126, 0.1222], ["O", 0.4871, 0.6303, 0.4755], ["O", 0.1918, 0.3586, 0.4433], ["Ga", 0.0097, 0.2639, 0.9816], ["O", 0.9357, 0.3712, 0.5041], ["O", 0.7697, 0.4214, 0.143], ["P", 0.8182, 0.0819, 0.9604], ["Ga", 0.4564, 0.4886, 0.5257], ["O", 0.5149, 0.8717, 0.5454], ["O", 0.8487, 0.9872, 0.0344], ["O", 0.9262, 0.8553, 0.4084], ["O", 0.3101, 0.834, 0.4875], ["Ga", 0.5292, 0.7284, 0.5904], ["Ga", 0.6537, 0.1228, 0.2673], ["O", 0.084, 0.027, 0.8522], ["Ga", 0.4476, 0.6713, 0.3264], ["Ga", 0.0788, 0.3253, 0.5329], ["O", 0.6816, 0.4766, 0.798], ["O", 0.2521, 0.5387, 0.7705], ["O", 0.4919, 0.5611, 0.8388], ["O", 0.7086, 0.611, 0.0936], ["O", 0.3133, 0.8399, 0.0868], ["O", 0.5493, 0.5042, 0.6482], ["O", 0.0127, 0.3694, 0.0877], ["O", 0.6815, 0.0821, 0.9583], ["Ga", 0.2364, 0.2784, 0.3306], ["Ga", 0.0771, 0.7271, 0.8314], ["O", 0.294, 0.147, 0.3698], ["O", 0.7812, 0.6888, 0.801], ["O", 0.1189, 0.9184, 0.3281], ["O", 0.1173, 0.1649, 0.0081], ["O", 0.9202, 0.8131, 0.1423], ["Ga", 0.3681, 0.6449, 0.8026], ["O", 0.2884, 0.6912, 0.3202], ["Ga", 0.0065, 0.8508, 0.0251], ["Ga", 0.908, 0.4793, 0.401], ["O", 0.5026, 0.3616, 0.8004], ["Ga", 0.2025, 0.6069, 0.2202], ["O", 0.5619, 0.6724, 0.2209], ["Ga", 0.7016, 0.3751, 0.2709], ["O", 0.8901, 0.7102, 0.6272], ["O", 0.3487, 0.0133, 0.2271], ["O", 0.4966, 0.1608, 0.7472], ["O", 0.77, 0.699, 0.275], ["P", 0.0627, 0.3784, 0.2043], ["O", 0.3981, 0.7134, 0.6726], ["O", 0.0894, 0.7043, 0.2518], ["P", 0.3897, 0.0813, 0.3264], ["O", 0.9154, 0.5799, 0.141], ["O", 0.8267, 0.5034, 0.968], ["O", 0.7578, 0.4372, 0.397], ["O", 0.0226, 0.0447, 0.4467], ["P", 0.2371, 0.4997, 0.6491], ["O", 0.2712, 0.0422, 0.9637], ["O", 0.0504, 0.3224, 0.8541], ["Ga", 0.9302, 0.6934, 0.2435], ["O", 0.5025, 0.1433, 0.3104], ["O", 0.7011, 0.3098, 0.5882], ["Ga", 0.1765, 0.7844, 0.3642], ["O", 0.1239, 0.4251, 0.6559], ["O", 0.4136, 0.0032, 0.4285], ["O", 0.0972, 0.9696, 0.0541], ["P", 0.5545, 0.4792, 0.7714], ["O", 0.9694, 0.0098, 0.6402], ["O", 0.1125, 0.269, 0.2358], ["P", 0.1394, 0.0516, 0.9644], ["O", 0.4968, 0.0405, 0.0435], ["O", 0.6301, 0.1901, 0.1262]]}, "run_times": ["r²SCAN and HSE06 on the channel's crystal in our DFT code (4 atoms): 11 s on 16 vCPUs (Intel Xeon).", "melt, quench and vibrations of the glass with PET-MAD, 6 runs (116 atoms): 2,805 to 2,894 s each on 4 vCPUs (AMD EPYC).", "r²SCAN relaxation of the glass in our DFT code, 6 runs (116 atoms): 297 to 916 s each on 16 vCPUs (AMD EPYC, Intel Xeon).", "levels of the glass in our DFT code, once with HSE06 and twice with dielectric-dependent PBE0, 6 runs (116 atoms): 390 to 702 s each on 16 vCPUs (AMD EPYC, Intel Xeon).", "melt and quench of the insulator on the channel with PET-MAD, 10 runs (299 atoms): 744 to 16,511 s each on 16 vCPUs (AMD EPYC, Intel Xeon).", "r²SCAN relaxation of the stack in our DFT code, 10 runs (389 atoms): 490 to 1,019 s each on 16 vCPUs (AMD EPYC, Intel Xeon)."]}